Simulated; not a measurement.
{"material": "amorphous Ga₀.₆Ca₀.₄O₁.₁₁N₀.₁₂ on GaN", "family": "amorphous insulators on GaN and silicon carbide", "design": {"channel": "GaN", "host": "Ga", "guest": "Ca", "share": 0.4, "nitrogen": 0.1}, "what": "one periodic stack of amorphous Ga₀.₆Ca₀.₄O₁.₁₁N₀.₁₂ and GaN(0001), with two interfaces", "formula": "Ca23Ga154H18N128O71", "method": "Quenched from the melt with the learned potential PET-MAD, and partly relaxed in r²SCAN with the channel's inner planes held. The barriers use this stack's line-up, HSE06 edges for the channel, and dielectric-dependent PBE0 edges for the vibrating glass. The channel is two mirrored halves, whose backs are capped with hydrogen and face each other across a gap.", "check_against_measurements": {"summary": "Barriers for holes were compared with 18 photoemission values from three groups, mostly of simple oxides on GaN. A change of insulator within one group's values was 0.63 eV off, against 1.03 eV for predicting no change, but among the metal oxides alone it was hardly better than predicting no change. Barriers for electrons failed the same check (1.6 eV off, no better than no change), and oxynitrides, the interface's own dipole and the other properties are unchecked.", "properties": {"barrier for holes": {"bar": "missed, with an error in a change of 0.63 eV, where 0.5 was allowed and predicting no change gives 1.03", "least_change_taken_as_resolved": "0.65 eV"}}, "failed": {"barrier for electrons": "an error in a change of 1.63 eV, against a bar of 0.50 and 1.60 for predicting no change"}}, "known_limit": "Against 12 measured cases on GaN and SiC, ten of this method's conduction edges were within about 0.8 eV, as often high as low. MgO's was about 3 eV too low, and that of an oxide of Al and Ti 1.5 eV too high. So a change in the barrier for electrons between insulators was no better than predicting none.", "caveats": ["By our own rule, a cell is partly crystallised if its cations' strongest Bragg peak is over half a perfect crystal's. Glassy ones have 0.15 to 0.4 of it, and some lie between.", "The hybrid's gaps of these glasses can miss those of real films by about 2 eV either way. Silica's is 9.9 eV against a measured 8.9 (Afanas'ev and Stesmans, 2000), and MgO's barriers on GaN are 2.3 eV for holes and 0.1 for electrons, against a measured 1.2 and 2.8 (Supardan and colleagues, 2019)."], "against_photoemission": "This very pair wasn't compared. In the check's Ga₂O₃ on GaN, the insulator's conduction edge over the channel's valence edge is 0.38 eV below one group's measured value, and the barrier for holes is within 0.1 eV of one group's measured value. Nitrogen moves the valence edge, and this design may miss by another amount.", "quench_ps": 14.1, "partly_crystallised": false, "strongest_bragg_peak_of_the_cations": 0.193, "barriers_ev": {"electrons": 0.08, "holes": 1.272}, "r2scan_gap_at_one_k_point_ev": 0.694, "largest_force_left_ev_angstrom": 0.172, "structure_from_learned_potential": {"lattice_angstrom": [[9.567, 5.524, 0.0], [-9.567, 5.524, 0.0], [0.0, 0.0, 49.791]], "sites_fractional": [["Ga", 0.0008, 0.5001, 0.5645], ["Ga", 0.1702, 0.8327, 0.5639], ["Ga", 0.9982, 0.999, 0.5614], ["Ga", 0.1678, 0.3344, 0.5612], ["Ga", 0.3371, 0.6651, 0.5642], ["Ga", 0.3328, 0.1653, 0.5639], ["Ga", 0.5014, 0.4981, 0.5612], ["Ga", 0.6631, 0.8287, 0.5636], ["Ga", 0.5014, 0.0002, 0.5632], ["Ga", 0.6684, 0.3331, 0.5613], ["Ga", 0.8337, 0.6685, 0.5629], ["Ga", 0.8311, 0.1627, 0.5637], ["N", 0.1689, 0.6648, 0.5518], ["N", 0.3332, 0.9994, 0.5508], ["N", 0.1676, 0.1652, 0.5496], ["N", 0.3356, 0.5009, 0.5495], ["N", 0.4998, 0.8329, 0.5506], ["N", 0.4994, 0.3293, 0.5502], ["N", 0.6693, 0.6672, 0.5497], ["N", 0.8295, 0.9957, 0.5499], ["N", 0.6672, 0.1666, 0.5497], ["N", 0.8359, 0.5025, 0.5507], ["N", 0.0025, 0.8317, 0.5505], ["N", 0.9972, 0.3334, 0.5507], ["Ga", 0.1671, 0.6663, 0.5119], ["Ga", 0.3333, 0.0001, 0.5116], ["Ga", 0.1672, 0.1664, 0.5109], ["Ga", 0.3336, 0.5006, 0.5109], ["Ga", 0.5001, 0.8333, 0.5115], ["Ga", 0.4994, 0.3322, 0.511], ["Ga", 0.6676, 0.6675, 0.5109], ["Ga", 0.8324, 0.9995, 0.5112], ["Ga", 0.6669, 0.1662, 0.511], ["Ga", 0.8343, 0.5007, 0.5113], ["Ga", 0.0006, 0.833, 0.5113], ["Ga", 0.9989, 0.3332, 0.5115], ["N", 0.0, 0.5, 0.4985], ["N", 0.1667, 0.8333, 0.4985], ["N", 0.0, 0.0, 0.4985], ["N", 0.1667, 0.3333, 0.4985], ["N", 0.3333, 0.6667, 0.4985], ["N", 0.3333, 0.1667, 0.4985], ["N", 0.5, 0.5, 0.4985], ["N", 0.6667, 0.8333, 0.4985], ["N", 0.5, 0.0, 0.4985], ["N", 0.6667, 0.3333, 0.4985], ["N", 0.8333, 0.6667, 0.4985], ["N", 0.8333, 0.1667, 0.4985], ["Ga", 0.0, 0.5, 0.4592], ["Ga", 0.1667, 0.8333, 0.4592], ["Ga", 0.0, 0.0, 0.4592], ["Ga", 0.1667, 0.3333, 0.4592], ["Ga", 0.3333, 0.6667, 0.4592], ["Ga", 0.3333, 0.1667, 0.4592], ["Ga", 0.5, 0.5, 0.4592], ["Ga", 0.6667, 0.8333, 0.4592], ["Ga", 0.5, 0.0, 0.4592], ["Ga", 0.6667, 0.3333, 0.4592], ["Ga", 0.8333, 0.6667, 0.4592], ["Ga", 0.8333, 0.1667, 0.4592], ["N", 0.1667, 0.6667, 0.4463], ["N", 0.3333, 1.0, 0.4463], ["N", 0.1667, 0.1667, 0.4463], ["N", 0.3333, 0.5, 0.4463], ["N", 0.5, 0.8333, 0.4463], ["N", 0.5, 0.3333, 0.4463], ["N", 0.6667, 0.6667, 0.4463], ["N", 0.8333, 1.0, 0.4463], ["N", 0.6667, 0.1667, 0.4463], ["N", 0.8333, 0.5, 0.4463], ["N", 0.0, 0.8333, 0.4463], ["N", 1.0, 0.3333, 0.4463], ["Ga", 0.1667, 0.6667, 0.407], ["Ga", 0.3333, 1.0, 0.407], ["Ga", 0.1667, 0.1667, 0.407], ["Ga", 0.3333, 0.5, 0.407], ["Ga", 0.5, 0.8333, 0.407], ["Ga", 0.5, 0.3333, 0.407], ["Ga", 0.6667, 0.6667, 0.407], ["Ga", 0.8333, 1.0, 0.407], ["Ga", 0.6667, 0.1667, 0.407], ["Ga", 0.8333, 0.5, 0.407], ["Ga", 0.0, 0.8333, 0.407], ["Ga", 1.0, 0.3333, 0.407], ["N", 0.0, 0.5, 0.3942], ["N", 0.1667, 0.8333, 0.3942], ["N", 0.0, 0.0, 0.3942], ["N", 0.1667, 0.3333, 0.3942], ["N", 0.3333, 0.6667, 0.3942], ["N", 0.3333, 0.1667, 0.3942], ["N", 0.5, 0.5, 0.3942], ["N", 0.6667, 0.8333, 0.3942], ["N", 0.5, 0.0, 0.3942], ["N", 0.6667, 0.3333, 0.3942], ["N", 0.8333, 0.6667, 0.3942], ["N", 0.8333, 0.1667, 0.3942], ["Ga", 0.0, 0.5, 0.3549], ["Ga", 0.1667, 0.8333, 0.3549], ["Ga", 0.0, 0.0, 0.3549], ["Ga", 0.1667, 0.3333, 0.3549], ["Ga", 0.3333, 0.6667, 0.3549], ["Ga", 0.3333, 0.1667, 0.3549], ["Ga", 0.5, 0.5, 0.3549], ["Ga", 0.6667, 0.8333, 0.3549], ["Ga", 0.5, 0.0, 0.3549], ["Ga", 0.6667, 0.3333, 0.3549], ["Ga", 0.8333, 0.6667, 0.3549], ["Ga", 0.8333, 0.1667, 0.3549], ["N", 0.1667, 0.6667, 0.342], ["N", 0.3333, 1.0, 0.342], ["N", 0.1667, 0.1667, 0.342], ["N", 0.3333, 0.5, 0.342], ["N", 0.5, 0.8333, 0.342], ["N", 0.5, 0.3333, 0.342], ["N", 0.6667, 0.6667, 0.342], ["N", 0.8333, 1.0, 0.342], ["N", 0.6667, 0.1667, 0.342], ["N", 0.8333, 0.5, 0.342], ["N", 0.0, 0.8333, 0.342], ["N", 1.0, 0.3333, 0.342], ["H", 0.3333, 1.0, 0.3215], ["H", 0.1667, 0.1667, 0.3215], ["H", 0.3333, 0.5, 0.3215], ["H", 0.5, 0.8333, 0.3215], ["H", 0.6667, 0.6667, 0.3215], ["H", 0.6667, 0.1667, 0.3215], ["H", 0.8333, 0.5, 0.3215], ["H", 0.0, 0.8333, 0.3215], ["H", 1.0, 0.3333, 0.3215], ["Ga", 0.0061, 0.5012, 0.0023], ["Ga", 0.1683, 0.8308, 0.0], ["Ga", 0.0015, 0.0002, 0.9998], ["Ga", 0.1673, 0.3314, 0.9985], ["Ga", 0.3371, 0.6661, 0.9973], ["Ga", 0.3374, 0.1684, 0.0012], ["Ga", 0.5104, 0.4981, 0.998], ["Ga", 0.669, 0.8383, 0.998], ["Ga", 0.4962, 0.9989, 0.9959], ["Ga", 0.6732, 0.332, 0.0007], ["Ga", 0.8325, 0.6641, 0.0076], ["Ga", 0.8343, 0.1653, 0.9964], ["N", 0.1736, 0.6685, 0.0132], ["N", 0.3331, 0.9982, 0.0125], ["N", 0.1684, 0.1654, 0.0128], ["N", 0.3392, 0.499, 0.0109], ["N", 0.4999, 0.835, 0.0112], ["N", 0.5066, 0.3331, 0.0138], ["N", 0.6682, 0.6701, 0.0132], ["N", 0.8364, 0.0018, 0.0122], ["N", 0.6657, 0.1607, 0.0115], ["N", 0.8357, 0.4994, 0.0146], ["N", 0.001, 0.8328, 0.013], ["N", 0.0016, 0.3312, 0.0131], ["Ga", 0.1688, 0.6673, 0.052], ["Ga", 0.3348, 0.0002, 0.0516], ["Ga", 0.1671, 0.1673, 0.0519], ["Ga", 0.3338, 0.5, 0.0507], ["Ga", 0.4994, 0.8339, 0.0507], ["Ga", 0.501, 0.3339, 0.0522], ["Ga", 0.6642, 0.6672, 0.0526], ["Ga", 0.8334, 0.0008, 0.0513], ["Ga", 0.6664, 0.1643, 0.051], ["Ga", 0.8332, 0.4979, 0.0536], ["Ga", 0.0022, 0.8356, 0.0529], ["Ga", 0.9999, 0.3315, 0.0517], ["N", 0.0, 0.5, 0.065], ["N", 0.1667, 0.8333, 0.065], ["N", 0.0, 0.0, 0.065], ["N", 0.1667, 0.3333, 0.065], ["N", 0.3333, 0.6667, 0.065], ["N", 0.3333, 0.1667, 0.065], ["N", 0.5, 0.5, 0.065], ["N", 0.6667, 0.8333, 0.065], ["N", 0.5, 0.0, 0.065], ["N", 0.6667, 0.3333, 0.065], ["N", 0.8333, 0.6667, 0.065], ["N", 0.8333, 0.1667, 0.065], ["Ga", 0.0, 0.5, 0.1043], ["Ga", 0.1667, 0.8333, 0.1043], ["Ga", 0.0, 0.0, 0.1043], ["Ga", 0.1667, 0.3333, 0.1043], ["Ga", 0.3333, 0.6667, 0.1043], ["Ga", 0.3333, 0.1667, 0.1043], ["Ga", 0.5, 0.5, 0.1043], ["Ga", 0.6667, 0.8333, 0.1043], ["Ga", 0.5, 0.0, 0.1043], ["Ga", 0.6667, 0.3333, 0.1043], ["Ga", 0.8333, 0.6667, 0.1043], ["Ga", 0.8333, 0.1667, 0.1043], ["N", 0.1667, 0.6667, 0.1172], ["N", 0.3333, 1.0, 0.1172], ["N", 0.1667, 0.1667, 0.1172], ["N", 0.3333, 0.5, 0.1172], ["N", 0.5, 0.8333, 0.1172], ["N", 0.5, 0.3333, 0.1172], ["N", 0.6667, 0.6667, 0.1172], ["N", 0.8333, 1.0, 0.1172], ["N", 0.6667, 0.1667, 0.1172], ["N", 0.8333, 0.5, 0.1172], ["N", 0.0, 0.8333, 0.1172], ["N", 1.0, 0.3333, 0.1172], ["Ga", 0.1667, 0.6667, 0.1565], ["Ga", 0.3333, 1.0, 0.1565], ["Ga", 0.1667, 0.1667, 0.1565], ["Ga", 0.3333, 0.5, 0.1565], ["Ga", 0.5, 0.8333, 0.1565], ["Ga", 0.5, 0.3333, 0.1565], ["Ga", 0.6667, 0.6667, 0.1565], ["Ga", 0.8333, 1.0, 0.1565], ["Ga", 0.6667, 0.1667, 0.1565], ["Ga", 0.8333, 0.5, 0.1565], ["Ga", 0.0, 0.8333, 0.1565], ["Ga", 1.0, 0.3333, 0.1565], ["N", 0.0, 0.5, 0.1693], ["N", 0.1667, 0.8333, 0.1693], ["N", 0.0, 0.0, 0.1693], ["N", 0.1667, 0.3333, 0.1693], ["N", 0.3333, 0.6667, 0.1693], ["N", 0.3333, 0.1667, 0.1693], ["N", 0.5, 0.5, 0.1693], ["N", 0.6667, 0.8333, 0.1693], ["N", 0.5, 0.0, 0.1693], ["N", 0.6667, 0.3333, 0.1693], ["N", 0.8333, 0.6667, 0.1693], ["N", 0.8333, 0.1667, 0.1693], ["Ga", 0.0, 0.5, 0.2086], ["Ga", 0.1667, 0.8333, 0.2086], ["Ga", 0.0, 0.0, 0.2086], ["Ga", 0.1667, 0.3333, 0.2086], ["Ga", 0.3333, 0.6667, 0.2086], ["Ga", 0.3333, 0.1667, 0.2086], ["Ga", 0.5, 0.5, 0.2086], ["Ga", 0.6667, 0.8333, 0.2086], ["Ga", 0.5, 0.0, 0.2086], ["Ga", 0.6667, 0.3333, 0.2086], ["Ga", 0.8333, 0.6667, 0.2086], ["Ga", 0.8333, 0.1667, 0.2086], ["N", 0.1667, 0.6667, 0.2215], ["N", 0.3333, 1.0, 0.2215], ["N", 0.1667, 0.1667, 0.2215], ["N", 0.3333, 0.5, 0.2215], ["N", 0.5, 0.8333, 0.2215], ["N", 0.5, 0.3333, 0.2215], ["N", 0.6667, 0.6667, 0.2215], ["N", 0.8333, 1.0, 0.2215], ["N", 0.6667, 0.1667, 0.2215], ["N", 0.8333, 0.5, 0.2215], ["N", 0.0, 0.8333, 0.2215], ["N", 1.0, 0.3333, 0.2215], ["H", 0.3333, 1.0, 0.242], ["H", 0.1667, 0.1667, 0.242], ["H", 0.3333, 0.5, 0.242], ["H", 0.5, 0.8333, 0.242], ["H", 0.6667, 0.6667, 0.242], ["H", 0.6667, 0.1667, 0.242], ["H", 0.8333, 0.5, 0.242], ["H", 0.0, 0.8333, 0.242], ["H", 1.0, 0.3333, 0.242], ["O", 0.5559, 0.6991, 0.8338], ["O", 0.5218, 0.4312, 0.8579], ["O", 0.1529, 0.7106, 0.7701], ["O", 0.5631, 0.8306, 0.7448], ["Ca", 0.4535, 0.609, 0.8754], ["O", 0.6559, 0.2756, 0.7019], ["Ga", 0.8336, 0.5053, 0.6154], ["N", 0.8499, 0.1797, 0.9587], ["O", 0.8298, 0.6762, 0.855], ["Ga", 0.4601, 0.5789, 0.6881], ["Ca", 0.2753, 0.1578, 0.7784], ["Ga", 0.4383, 0.7269, 0.8135], ["O", 0.0572, 0.421, 0.7866], ["O", 0.3471, 0.847, 0.6595], ["Ca", 0.4283, 0.2051, 0.8759], ["Ga", 0.6915, 0.8593, 0.7163], ["Ga", 0.8305, 0.5454, 0.7898], ["Ga", 0.1585, 0.6087, 0.7996], ["Ga", 0.5421, 0.338, 0.9497], ["O", 0.3542, 0.6622, 0.6011], ["O", 0.6092, 0.1864, 0.8089], ["O", 0.4647, 0.9858, 0.9582], ["Ca", 0.9375, 0.2708, 0.8886], ["O", 0.3583, 0.5817, 0.7215], ["N", 0.5522, 0.5004, 0.9613], ["Ca", 0.2062, 0.6646, 0.6317], ["O", 0.9799, 0.5814, 0.8143], ["Ca", 0.06, 0.0072, 0.8874], ["O", 0.5306, 0.6507, 0.9144], ["O", 0.7975, 0.9439, 0.6497], ["Ga", 0.9999, 0.7258, 0.8385], ["O", 0.7954, 0.4002, 0.8607], ["Ca", 0.5101, 0.359, 0.6278], ["O", 0.9008, 0.701, 0.7686], ["N", 0.1349, 0.1998, 0.6479], ["O", 0.2197, 0.9908, 0.9183], ["O", 0.0125, 0.1494, 0.9109], ["Ga", 0.1123, 0.2113, 0.8436], ["O", 0.5241, 0.5079, 0.5972], ["O", 0.9952, 0.5123, 0.9665], ["N", 0.9912, 0.9945, 0.5997], ["Ca", 0.7137, 0.7004, 0.939], ["Ga", 0.2918, 0.8056, 0.8643], ["O", 0.4716, 0.2091, 0.7546], ["O", 0.1063, 0.7556, 0.8678], ["Ga", 0.002, 0.1615, 0.9471], ["O", 0.0472, 0.3345, 0.8486], ["O", 0.0452, 0.3535, 0.7169], ["O", 0.1641, 0.3143, 0.9616], ["O", 0.1672, 0.8344, 0.6016], ["Ca", 0.9436, 0.179, 0.6853], ["Ga", 0.0941, 0.8376, 0.7825], ["Ca", 0.7936, 0.7434, 0.6617], ["O", 0.2334, 0.2871, 0.8104], ["O", 0.4998, 0.2277, 0.919], ["Ga", 0.7172, 0.3106, 0.6667], ["O", 0.3502, 0.7394, 0.8911], ["Ga", 0.6246, 0.2414, 0.7737], ["Ga", 0.0381, 0.9138, 0.7229], ["O", 0.6871, 0.3424, 0.5991], ["O", 0.7227, 0.0334, 0.703], ["O", 0.3035, 0.0765, 0.6735], ["O", 0.3301, 0.6585, 0.9599], ["Ga", 0.4563, 0.634, 0.754], ["Ga", 0.2869, 0.9098, 0.6881], ["Ca", 1.0, 0.4829, 0.7451], ["Ca", 0.4768, 0.4756, 0.8157], ["Ca", 0.4264, 0.2285, 0.7111], ["O", 0.9923, 0.5064, 0.603], ["O", 0.4071, 0.9891, 0.8524], ["O", 0.0183, 0.8555, 0.8139], ["Ca", 0.3529, 0.9079, 0.7546], ["O", 0.8433, 0.8466, 0.7302], ["O", 0.163, 0.3249, 0.5973], ["O", 0.6625, 0.1076, 0.7554], ["O", 0.3206, 0.1713, 0.6018], ["O", 0.8314, 0.249, 0.656], ["Ca", 0.1504, 0.6512, 0.9385], ["N", 0.8104, 0.139, 0.6012], ["O", 0.9313, 0.7669, 0.9201], ["O", 0.0079, 1.0, 0.9619], ["N", 0.6214, 0.7441, 0.6874], ["O", 0.6567, 0.8091, 0.6014], ["O", 0.3023, 0.9789, 0.7938], ["Ca", 0.3598, 0.4874, 0.9424], ["Ca", 0.9092, 0.5904, 0.8926], ["Ca", 0.8092, 0.8515, 0.8296], ["O", 0.3697, 0.1875, 0.9648], ["O", 0.152, 0.8245, 0.9634], ["O", 0.2448, 0.321, 0.754], ["Ga", 0.7005, 0.4847, 0.8487], ["O", 0.8572, 0.6744, 0.6017], ["Ga", 0.7707, 0.7562, 0.7631], ["O", 0.0347, 0.8695, 0.6498], ["Ga", 0.8681, 0.3514, 0.9491], ["O", 0.5686, 0.1862, 0.6436], ["O", 0.7731, 0.8964, 0.7848], ["Ga", 0.6266, 0.1112, 0.7185], ["O", 0.5998, 0.5999, 0.7597], ["O", 0.682, 0.493, 0.8109], ["O", 0.7968, 0.398, 0.7682], ["O", 0.5096, 0.9035, 0.7976], ["O", 0.2751, 0.7066, 0.8291], ["O", 0.1346, 0.9659, 0.7546], ["N", 0.3469, 0.5909, 0.7857], ["Ga", 0.6665, 0.166, 0.6146], ["Ga", 0.448, 0.0194, 0.8169], ["Ga", 0.153, 0.1676, 0.6117], ["O", 0.1571, 0.4758, 0.6544], ["Ga", 0.2075, 0.3928, 0.7849], ["O", 0.3311, 0.3735, 0.6939], ["Ca", 0.5103, 0.8323, 0.9345], ["O", 0.5034, 0.0222, 0.5995], ["O", 0.1217, 0.8204, 0.7069], ["O", 0.2317, 0.1852, 0.8645], ["Ca", 0.0009, 0.3255, 0.6254], ["Ga", 0.2207, 0.3895, 0.722], ["O", 0.7576, 0.4843, 0.6495], ["N", 0.4514, 0.5305, 0.6492], ["Ga", 0.26, 0.3901, 0.6565], ["O", 0.4349, 0.9972, 0.7132], ["Ca", 0.3478, 0.0091, 0.6296], ["Ca", 0.8813, 0.3395, 0.8252], ["Ga", 0.0149, 0.8477, 0.6132], ["Ga", 0.1257, 0.0487, 0.6671], ["Ga", 0.0678, 0.8953, 0.9422], ["Ca", 0.5927, 0.9172, 0.6644], ["O", 0.0479, 0.047, 0.6996], ["O", 0.6682, 0.8374, 0.9621], ["O", 0.9474, 0.0431, 0.8497], ["O", 0.9446, 0.4374, 0.9158], ["Ga", 0.4913, 0.6327, 0.6159], ["Ga", 0.3764, 0.0655, 0.94], ["Ga", 0.8179, 0.9812, 0.6144], ["Ga", 0.6547, 0.9546, 0.7734], ["O", 0.6997, 0.3393, 0.9633]]}, "structure_after_r2scan": {"lattice_angstrom": [[9.567, 5.524, 0.0], [-9.567, 5.524, 0.0], [0.0, 0.0, 49.791]], "sites_fractional": [["Ga", 0.9981, 0.4998, 0.565], ["Ga", 0.1664, 0.8329, 0.5647], ["Ga", 0.9953, 0.9996, 0.5623], ["Ga", 0.1655, 0.3352, 0.5616], ["Ga", 0.3348, 0.6653, 0.5646], ["Ga", 0.3298, 0.1656, 0.5642], ["Ga", 0.4988, 0.4982, 0.5617], ["Ga", 0.661, 0.8281, 0.5638], ["Ga", 0.4979, 0.9992, 0.563], ["Ga", 0.6652, 0.333, 0.5612], ["Ga", 0.8315, 0.6686, 0.563], ["Ga", 0.8287, 0.1634, 0.5642], ["N", 0.1663, 0.6655, 0.5524], ["N", 0.3297, 0.9991, 0.5511], ["N", 0.1648, 0.1655, 0.5501], ["N", 0.3333, 0.5012, 0.5498], ["N", 0.4978, 0.8324, 0.5508], ["N", 0.4966, 0.3295, 0.5504], ["N", 0.6669, 0.6665, 0.55], ["N", 0.8272, 0.9963, 0.5504], ["N", 0.6646, 0.1664, 0.5499], ["N", 0.8337, 0.5024, 0.551], ["N", 0.9999, 0.8326, 0.5509], ["N", 0.995, 0.3338, 0.5509], ["Ga", 0.1669, 0.6666, 0.5122], ["Ga", 0.3327, 0.0001, 0.5117], ["Ga", 0.1669, 0.1665, 0.5112], ["Ga", 0.3334, 0.5008, 0.511], ["Ga", 0.4998, 0.8332, 0.5116], ["Ga", 0.4989, 0.3324, 0.5111], ["Ga", 0.6673, 0.6674, 0.511], ["Ga", 0.8322, 0.9996, 0.5114], ["Ga", 0.6667, 0.1662, 0.5111], ["Ga", 0.8343, 0.5009, 0.5114], ["Ga", 0.0005, 0.8334, 0.5115], ["Ga", 0.9987, 0.3335, 0.5116], ["N", 0.0, 0.5, 0.4985], ["N", 0.1667, 0.8333, 0.4985], ["N", 0.0, 0.0, 0.4985], ["N", 0.1667, 0.3333, 0.4985], ["N", 0.3333, 0.6667, 0.4985], ["N", 0.3333, 0.1667, 0.4985], ["N", 0.5, 0.5, 0.4985], ["N", 0.6667, 0.8333, 0.4985], ["N", 0.5, 0.0, 0.4985], ["N", 0.6667, 0.3333, 0.4985], ["N", 0.8333, 0.6667, 0.4985], ["N", 0.8333, 0.1667, 0.4985], ["Ga", 0.0, 0.5, 0.4592], ["Ga", 0.1667, 0.8333, 0.4592], ["Ga", 0.0, 0.0, 0.4592], ["Ga", 0.1667, 0.3333, 0.4592], ["Ga", 0.3333, 0.6667, 0.4592], ["Ga", 0.3333, 0.1667, 0.4592], ["Ga", 0.5, 0.5, 0.4592], ["Ga", 0.6667, 0.8333, 0.4592], ["Ga", 0.5, 0.0, 0.4592], ["Ga", 0.6667, 0.3333, 0.4592], ["Ga", 0.8333, 0.6667, 0.4592], ["Ga", 0.8333, 0.1667, 0.4592], ["N", 0.1667, 0.6667, 0.4463], ["N", 0.3333, 1.0, 0.4463], ["N", 0.1667, 0.1667, 0.4463], ["N", 0.3333, 0.5, 0.4463], ["N", 0.5, 0.8333, 0.4463], ["N", 0.5, 0.3333, 0.4463], ["N", 0.6667, 0.6667, 0.4463], ["N", 0.8333, 1.0, 0.4463], ["N", 0.6667, 0.1667, 0.4463], ["N", 0.8333, 0.5, 0.4463], ["N", 0.0, 0.8333, 0.4463], ["N", 1.0, 0.3333, 0.4463], ["Ga", 0.1667, 0.6667, 0.407], ["Ga", 0.3333, 1.0, 0.407], ["Ga", 0.1667, 0.1667, 0.407], ["Ga", 0.3333, 0.5, 0.407], ["Ga", 0.5, 0.8333, 0.407], ["Ga", 0.5, 0.3333, 0.407], ["Ga", 0.6667, 0.6667, 0.407], ["Ga", 0.8333, 1.0, 0.407], ["Ga", 0.6667, 0.1667, 0.407], ["Ga", 0.8333, 0.5, 0.407], ["Ga", 0.0, 0.8333, 0.407], ["Ga", 1.0, 0.3333, 0.407], ["N", 0.0, 0.5, 0.3942], ["N", 0.1667, 0.8333, 0.3942], ["N", 0.0, 0.0, 0.3942], ["N", 0.1667, 0.3333, 0.3942], ["N", 0.3333, 0.6667, 0.3942], ["N", 0.3333, 0.1667, 0.3942], ["N", 0.5, 0.5, 0.3942], ["N", 0.6667, 0.8333, 0.3942], ["N", 0.5, 0.0, 0.3942], ["N", 0.6667, 0.3333, 0.3942], ["N", 0.8333, 0.6667, 0.3942], ["N", 0.8333, 0.1667, 0.3942], ["Ga", 0.0, 0.5, 0.3549], ["Ga", 0.1667, 0.8333, 0.3549], ["Ga", 0.0, 0.0, 0.3549], ["Ga", 0.1667, 0.3333, 0.3549], ["Ga", 0.3333, 0.6667, 0.3549], ["Ga", 0.3333, 0.1667, 0.3549], ["Ga", 0.5, 0.5, 0.3549], ["Ga", 0.6667, 0.8333, 0.3549], ["Ga", 0.5, 0.0, 0.3549], ["Ga", 0.6667, 0.3333, 0.3549], ["Ga", 0.8333, 0.6667, 0.3549], ["Ga", 0.8333, 0.1667, 0.3549], ["N", 0.1667, 0.6667, 0.342], ["N", 0.3333, 1.0, 0.342], ["N", 0.1667, 0.1667, 0.342], ["N", 0.3333, 0.5, 0.342], ["N", 0.5, 0.8333, 0.342], ["N", 0.5, 0.3333, 0.342], ["N", 0.6667, 0.6667, 0.342], ["N", 0.8333, 1.0, 0.342], ["N", 0.6667, 0.1667, 0.342], ["N", 0.8333, 0.5, 0.342], ["N", 0.0, 0.8333, 0.342], ["N", 1.0, 0.3333, 0.342], ["H", 0.3333, 1.0, 0.3215], ["H", 0.1667, 0.1667, 0.3215], ["H", 0.3333, 0.5, 0.3215], ["H", 0.5, 0.8333, 0.3215], ["H", 0.6667, 0.6667, 0.3215], ["H", 0.6667, 0.1667, 0.3215], ["H", 0.8333, 0.5, 0.3215], ["H", 0.0, 0.8333, 0.3215], ["H", 1.0, 0.3333, 0.3215], ["Ga", 0.0053, 0.5001, 0.002], ["Ga", 0.1681, 0.83, 0.0011], ["Ga", 0.0015, 0.9989, 0.0013], ["Ga", 0.1668, 0.3304, 0.9992], ["Ga", 0.336, 0.6652, 0.9979], ["Ga", 0.3372, 0.168, 0.0014], ["Ga", 0.5105, 0.4979, 0.9979], ["Ga", 0.6685, 0.8368, 0.9977], ["Ga", 0.4957, 0.9988, 0.9964], ["Ga", 0.6725, 0.331, 0.0006], ["Ga", 0.8323, 0.6634, 0.0074], ["Ga", 0.8341, 0.1645, 0.9968], ["N", 0.1725, 0.6667, 0.0135], ["N", 0.3335, 0.9984, 0.0128], ["N", 0.169, 0.1652, 0.0133], ["N", 0.3391, 0.4984, 0.0111], ["N", 0.5, 0.8349, 0.0112], ["N", 0.507, 0.333, 0.0136], ["N", 0.6679, 0.6695, 0.0131], ["N", 0.8351, 0.0003, 0.0124], ["N", 0.6657, 0.1606, 0.0116], ["N", 0.8353, 0.4983, 0.0143], ["N", 0.0008, 0.8316, 0.0136], ["N", 0.0013, 0.3307, 0.0132], ["Ga", 0.1684, 0.6667, 0.0522], ["Ga", 0.3348, 0.0003, 0.0518], ["Ga", 0.1674, 0.1675, 0.0522], ["Ga", 0.3339, 0.4999, 0.0508], ["Ga", 0.4995, 0.8341, 0.0507], ["Ga", 0.5012, 0.334, 0.0521], ["Ga", 0.6642, 0.6673, 0.0524], ["Ga", 0.8327, 0.0006, 0.0514], ["Ga", 0.6663, 0.1645, 0.051], ["Ga", 0.8332, 0.4979, 0.0534], ["Ga", 0.0017, 0.835, 0.0531], ["Ga", 0.9999, 0.3317, 0.0518], ["N", 0.0, 0.5, 0.065], ["N", 0.1667, 0.8333, 0.065], ["N", 0.0, 0.0, 0.065], ["N", 0.1667, 0.3333, 0.065], ["N", 0.3333, 0.6667, 0.065], ["N", 0.3333, 0.1667, 0.065], ["N", 0.5, 0.5, 0.065], ["N", 0.6667, 0.8333, 0.065], ["N", 0.5, 0.0, 0.065], ["N", 0.6667, 0.3333, 0.065], ["N", 0.8333, 0.6667, 0.065], ["N", 0.8333, 0.1667, 0.065], ["Ga", 0.0, 0.5, 0.1043], ["Ga", 0.1667, 0.8333, 0.1043], ["Ga", 0.0, 0.0, 0.1043], ["Ga", 0.1667, 0.3333, 0.1043], ["Ga", 0.3333, 0.6667, 0.1043], ["Ga", 0.3333, 0.1667, 0.1043], ["Ga", 0.5, 0.5, 0.1043], ["Ga", 0.6667, 0.8333, 0.1043], ["Ga", 0.5, 0.0, 0.1043], ["Ga", 0.6667, 0.3333, 0.1043], ["Ga", 0.8333, 0.6667, 0.1043], ["Ga", 0.8333, 0.1667, 0.1043], ["N", 0.1667, 0.6667, 0.1172], ["N", 0.3333, 1.0, 0.1172], ["N", 0.1667, 0.1667, 0.1172], ["N", 0.3333, 0.5, 0.1172], ["N", 0.5, 0.8333, 0.1172], ["N", 0.5, 0.3333, 0.1172], ["N", 0.6667, 0.6667, 0.1172], ["N", 0.8333, 1.0, 0.1172], ["N", 0.6667, 0.1667, 0.1172], ["N", 0.8333, 0.5, 0.1172], ["N", 0.0, 0.8333, 0.1172], ["N", 1.0, 0.3333, 0.1172], ["Ga", 0.1667, 0.6667, 0.1565], ["Ga", 0.3333, 1.0, 0.1565], ["Ga", 0.1667, 0.1667, 0.1565], ["Ga", 0.3333, 0.5, 0.1565], ["Ga", 0.5, 0.8333, 0.1565], ["Ga", 0.5, 0.3333, 0.1565], ["Ga", 0.6667, 0.6667, 0.1565], ["Ga", 0.8333, 1.0, 0.1565], ["Ga", 0.6667, 0.1667, 0.1565], ["Ga", 0.8333, 0.5, 0.1565], ["Ga", 0.0, 0.8333, 0.1565], ["Ga", 1.0, 0.3333, 0.1565], ["N", 0.0, 0.5, 0.1693], ["N", 0.1667, 0.8333, 0.1693], ["N", 0.0, 0.0, 0.1693], ["N", 0.1667, 0.3333, 0.1693], ["N", 0.3333, 0.6667, 0.1693], ["N", 0.3333, 0.1667, 0.1693], ["N", 0.5, 0.5, 0.1693], ["N", 0.6667, 0.8333, 0.1693], ["N", 0.5, 0.0, 0.1693], ["N", 0.6667, 0.3333, 0.1693], ["N", 0.8333, 0.6667, 0.1693], ["N", 0.8333, 0.1667, 0.1693], ["Ga", 0.0, 0.5, 0.2086], ["Ga", 0.1667, 0.8333, 0.2086], ["Ga", 0.0, 0.0, 0.2086], ["Ga", 0.1667, 0.3333, 0.2086], ["Ga", 0.3333, 0.6667, 0.2086], ["Ga", 0.3333, 0.1667, 0.2086], ["Ga", 0.5, 0.5, 0.2086], ["Ga", 0.6667, 0.8333, 0.2086], ["Ga", 0.5, 0.0, 0.2086], ["Ga", 0.6667, 0.3333, 0.2086], ["Ga", 0.8333, 0.6667, 0.2086], ["Ga", 0.8333, 0.1667, 0.2086], ["N", 0.1667, 0.6667, 0.2215], ["N", 0.3333, 1.0, 0.2215], ["N", 0.1667, 0.1667, 0.2215], ["N", 0.3333, 0.5, 0.2215], ["N", 0.5, 0.8333, 0.2215], ["N", 0.5, 0.3333, 0.2215], ["N", 0.6667, 0.6667, 0.2215], ["N", 0.8333, 1.0, 0.2215], ["N", 0.6667, 0.1667, 0.2215], ["N", 0.8333, 0.5, 0.2215], ["N", 0.0, 0.8333, 0.2215], ["N", 1.0, 0.3333, 0.2215], ["H", 0.3333, 1.0, 0.242], ["H", 0.1667, 0.1667, 0.242], ["H", 0.3333, 0.5, 0.242], ["H", 0.5, 0.8333, 0.242], ["H", 0.6667, 0.6667, 0.242], ["H", 0.6667, 0.1667, 0.242], ["H", 0.8333, 0.5, 0.242], ["H", 0.0, 0.8333, 0.242], ["H", 1.0, 0.3333, 0.242], ["O", 0.5477, 0.7234, 0.8367], ["O", 0.513, 0.4523, 0.8587], ["O", 0.1276, 0.7198, 0.7701], ["O", 0.5584, 0.8527, 0.7471], ["Ca", 0.4099, 0.6059, 0.8751], ["O", 0.6479, 0.2864, 0.7021], ["Ga", 0.8263, 0.5047, 0.6154], ["N", 0.8509, 0.1772, 0.959], ["O", 0.8278, 0.7118, 0.8602], ["Ga", 0.4522, 0.5925, 0.6897], ["Ca", 0.2796, 0.1791, 0.7815], ["Ga", 0.4374, 0.76, 0.8162], ["O", 0.0526, 0.4408, 0.7919], ["O", 0.3347, 0.8483, 0.6599], ["Ca", 0.4359, 0.2268, 0.8742], ["Ga", 0.6847, 0.8753, 0.7186], ["Ga", 0.8277, 0.5636, 0.7931], ["Ga", 0.1626, 0.6419, 0.7999], ["Ga", 0.5405, 0.3379, 0.9493], ["O", 0.3501, 0.6635, 0.6017], ["O", 0.5284, 0.2197, 0.8073], ["O", 0.464, 0.987, 0.9587], ["Ca", 0.9543, 0.2565, 0.8914], ["O", 0.3536, 0.5972, 0.7237], ["N", 0.5505, 0.5005, 0.961], ["Ca", 0.2003, 0.6658, 0.6319], ["O", 0.9822, 0.6105, 0.817], ["Ca", 0.069, 0.9926, 0.8884], ["O", 0.5054, 0.645, 0.9133], ["O", 0.7793, 0.9484, 0.6501], ["Ga", 0.9875, 0.7497, 0.8409], ["O", 0.7952, 0.4353, 0.8606], ["Ca", 0.5058, 0.36, 0.628], ["O", 0.8882, 0.721, 0.7722], ["N", 0.1321, 0.2062, 0.6485], ["O", 0.2141, 0.9821, 0.92], ["O", 0.0155, 0.1281, 0.9129], ["Ga", 0.1298, 0.2429, 0.8464], ["O", 0.5155, 0.5066, 0.5979], ["O", 0.9939, 0.5082, 0.9662], ["N", 0.9857, 0.9968, 0.6008], ["Ca", 0.6995, 0.696, 0.936], ["Ga", 0.2837, 0.8284, 0.8665], ["O", 0.4504, 0.2075, 0.7511], ["O", 0.0995, 0.784, 0.8698], ["Ga", 0.0019, 0.1543, 0.9486], ["O", 0.1168, 0.3968, 0.8588], ["O", 0.0408, 0.3642, 0.7213], ["O", 0.1631, 0.3101, 0.9624], ["O", 0.1593, 0.8358, 0.6028], ["Ca", 0.9435, 0.1972, 0.6891], ["Ga", 0.0752, 0.8551, 0.7854], ["Ca", 0.7641, 0.7441, 0.6607], ["O", 0.2393, 0.316, 0.813], ["O", 0.4942, 0.2277, 0.9184], ["Ga", 0.7141, 0.3153, 0.6672], ["O", 0.3313, 0.7549, 0.8939], ["Ga", 0.6011, 0.2582, 0.7734], ["Ga", 0.0252, 0.9301, 0.7256], ["O", 0.6789, 0.3414, 0.5993], ["O", 0.7215, 0.0512, 0.7057], ["O", 0.2913, 0.0798, 0.6723], ["O", 0.3263, 0.6559, 0.9607], ["Ga", 0.4456, 0.6598, 0.7565], ["Ga", 0.2809, 0.9187, 0.6878], ["Ca", 0.9826, 0.4827, 0.7496], ["Ca", 0.4845, 0.5118, 0.8151], ["Ca", 0.4173, 0.2365, 0.7085], ["O", 0.986, 0.5055, 0.6038], ["O", 0.4007, 0.01, 0.8537], ["O", 0.0051, 0.883, 0.8171], ["Ca", 0.3019, 0.9231, 0.7497], ["O", 0.8317, 0.8602, 0.7338], ["O", 0.159, 0.3277, 0.5978], ["O", 0.6584, 0.1339, 0.7576], ["O", 0.3163, 0.1728, 0.6023], ["O", 0.8432, 0.2706, 0.6594], ["Ca", 0.1514, 0.6535, 0.9387], ["N", 0.8077, 0.144, 0.6021], ["O", 0.9249, 0.7583, 0.9228], ["O", 0.0075, 0.9961, 0.9638], ["N", 0.6122, 0.7582, 0.69], ["O", 0.6542, 0.8084, 0.6017], ["O", 0.275, 0.9732, 0.794], ["Ca", 0.3533, 0.4832, 0.9427], ["Ca", 0.9123, 0.5931, 0.8945], ["Ca", 0.8045, 0.8929, 0.833], ["O", 0.3709, 0.1866, 0.9651], ["O", 0.1482, 0.8185, 0.9647], ["O", 0.2459, 0.3461, 0.7577], ["Ga", 0.6971, 0.5227, 0.8515], ["O", 0.8509, 0.6739, 0.602], ["Ga", 0.7586, 0.7761, 0.7674], ["O", 0.0118, 0.8665, 0.6513], ["Ga", 0.8654, 0.3472, 0.9487], ["O", 0.5689, 0.179, 0.6447], ["O", 0.7646, 0.9215, 0.7878], ["Ga", 0.6192, 0.1251, 0.7204], ["O", 0.5829, 0.6229, 0.7672], ["O", 0.6946, 0.5501, 0.8146], ["O", 0.7768, 0.4145, 0.7709], ["O", 0.5211, 0.9439, 0.8033], ["O", 0.2706, 0.734, 0.8313], ["O", 0.1187, 0.9878, 0.7575], ["N", 0.3353, 0.6228, 0.7882], ["Ga", 0.659, 0.1657, 0.6136], ["Ga", 0.4217, 0.0339, 0.8175], ["Ga", 0.1492, 0.1709, 0.6122], ["O", 0.1599, 0.4833, 0.6557], ["Ga", 0.2059, 0.4179, 0.788], ["O", 0.3229, 0.3862, 0.6957], ["Ca", 0.5007, 0.83, 0.9352], ["O", 0.4968, 0.0204, 0.5994], ["O", 0.1365, 0.8539, 0.7125], ["O", 0.2227, 0.1723, 0.8642], ["Ca", 0.9986, 0.3272, 0.627], ["Ga", 0.219, 0.4062, 0.725], ["O", 0.7454, 0.4825, 0.649], ["N", 0.455, 0.5395, 0.6509], ["Ga", 0.2609, 0.3958, 0.6576], ["O", 0.4342, 0.0044, 0.7115], ["Ca", 0.3428, 0.0106, 0.6293], ["Ca", 0.9401, 0.3936, 0.8351], ["Ga", 0.005, 0.847, 0.6144], ["Ga", 0.1097, 0.0484, 0.6673], ["Ga", 0.063, 0.8895, 0.944], ["Ca", 0.5848, 0.9366, 0.6672], ["O", 0.0359, 0.0527, 0.6999], ["O", 0.6622, 0.8308, 0.9617], ["O", 0.9369, 0.1121, 0.8495], ["O", 0.9402, 0.4264, 0.915], ["Ga", 0.4874, 0.6348, 0.6165], ["Ga", 0.3758, 0.0656, 0.9398], ["Ga", 0.8103, 0.9834, 0.6148], ["Ga", 0.6459, 0.9789, 0.7755], ["O", 0.6968, 0.3354, 0.9631]]}, "definitions": "The barrier for holes is the channel's valence edge less the insulator's, and that for electrons is the insulator's conduction edge less the channel's. By our own rule, the glass's valence edge passes over one filled level for every 20 anions, which in oxides usually puts it 0.2 to 0.7 eV under the highest, and with nitrogen can put it further. Its conduction edge passes over up to as many empty levels that are spread over fewer than ten atoms.", "run_times": ["r²SCAN and HSE06 on the channel's crystal (4 atoms): 11 s on 16 vCPUs (Intel Xeon).", "melt, quench and vibrations of the glass with PET-MAD, 6 runs (123 atoms): 1,200 to 4,309 s each on 4 vCPUs (AMD EPYC, Intel Xeon).", "r²SCAN relaxation of the glass in the DFT code, 6 runs (123 atoms): 210 to 453 s each on 16 vCPUs (AMD EPYC, Intel Xeon).", "levels of the glass in the DFT code, once with HSE06 and twice with dielectric-dependent PBE0, 6 runs (123 atoms): 663 to 2,049 s each on 16 vCPUs (Intel Xeon).", "melt and quench of the insulator on the channel with PET-MAD, 10 runs (304 atoms): 701 to 2,039 s each on 16 vCPUs (AMD EPYC, Intel Xeon).", "r²SCAN relaxation of the stack in the DFT code, 10 runs (394 atoms): 457 to 940 s each on 16 vCPUs (Intel Xeon)."]}